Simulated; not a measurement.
{"property": "segregation of a dopant, solute or vacancy to a planar fault", "host": "Ru", "host_structure": "fcc", "fault": "coherent twin boundary on (1 1 1)", "guest": "Os on a site of Ru", "series": ["Guests on sites of Ru at the coherent twin boundary on (1 1 1) in fcc Ru"], "definition": "A segregation energy is that of the cell with the guest at a site, less that with it at the reference, 8.7 Å from the fault's middle. A negative one means that the fault binds the guest.", "method": "r²SCAN, with plane waves and PAW, in a fixed periodic cell of 192 sites, in which the faults lie 17 Å apart and the guest 9.3 Å from its images. The learned potential PET-MAD, which knows no charge, relaxed 15 starts, with the guest or its neighbours pushed off each site. r²SCAN relaxed every atom, from each ideal site, keeping each start's symmetry. The plane waves faded out smoothly about a cutoff of 540 eV, with Gaussian smearing of 0.2 eV, and energies are taken to zero width. It was relaxed on 4×4×1 k-points, and its energy is on 7×7×2. The DFT code's search for lower electronic states ran on each final structure, on the coarser mesh, and included magnetic ones. PBEsol and RPBE repeated the main sites as single points on r²SCAN's structures, at 360 and 360 eV. The structures were scaled by 0.996 for PBEsol and 1.012 for RPBE, which brings the pure host to that functional's own volume. There is no spin–orbit coupling, and no vibration or temperature. Neighbours are listed out to 3.27 Å, or to 1.22 times the nearest one's distance if that is more.", "known_errors": "No segregation energy has been checked directly. The changes that they imply in an intrinsic fault's energy missed their check against four measured alloys of Cu and Ag, with 5 to 10% of solute: all fell, as measured, but the median error was 75% (8 mJ/m²), and the three of Cu fell too far. Wider or longer cells, or denser k-meshes, moved the energies of ten substitutional solutes in nonmagnetic elemental metals by 0.005 eV (5%) on average, and at most by 0.02. Larger cells weren't tried in compounds. A search with three times the starts and no symmetry changed one of 13 cases drawn at random, none of them an interstitial, by over 0.01 eV. That was Ni in TiN, by 0.06, which can leave its site in several directions. A metal's expansion is an estimate, corrected by the finer mesh's stress and a guessed stiffness, and can differ by 0.05 Å from its relaxed structure's.", "segregation_energy_on_the_site_nearest_the_fault's_middle_eV": {"r2SCAN": -0.02, "PBEsol": -0.013, "RPBE": -0.023}, "agreement": "The methods agree on the sign. They span 0.01, or 54% of their mean size.", "sites": [{"height_ang": 0.0, "segregation_energy_eV": {"r2SCAN": -0.02, "PBEsol": -0.013, "RPBE": -0.023}, "r2SCAN": {"without_the_guest": {"stacking": "hexagonal", "neighbours_ang": "6 Ru at 2.638, 6 Ru at 2.677", "bader_charge_e": 0.01}, "neighbours_ang": "6 Ru at 2.635, 6 Ru at 2.679", "move_off_the_site_ang": 0.0, "bader_charge_e": -0.1, "segregation_on_the_coarser_mesh_eV": -0.016}}, {"height_ang": -2.14, "segregation_energy_eV": {"r2SCAN": 0.0, "PBEsol": 0.001, "RPBE": -0.001}, "r2SCAN": {"without_the_guest": {"stacking": "cubic", "neighbours_ang": "3 Ru at 2.638, 6 Ru at 2.677, 3 Ru at 2.709", "bader_charge_e": 0.0}, "neighbours_ang": "3 Ru at 2.640, 6 Ru at 2.675, 3 Ru at 2.707", "move_off_the_site_ang": 0.0, "bader_charge_e": -0.12, "segregation_on_the_coarser_mesh_eV": 0.003}}, {"height_ang": -4.36, "segregation_energy_eV": {"r2SCAN": 0.018}, "r2SCAN": {"without_the_guest": {"stacking": "cubic", "neighbours_ang": "3 Ru at 2.661, 6 Ru at 2.677, 3 Ru at 2.709", "bader_charge_e": -0.01}, "neighbours_ang": "3 Ru at 2.659, 6 Ru at 2.675, 3 Ru at 2.708", "move_off_the_site_ang": 0.0, "bader_charge_e": -0.13, "segregation_on_the_coarser_mesh_eV": 0.02}}, {"height_ang": -6.53, "segregation_energy_eV": {"r2SCAN": 0.0}, "r2SCAN": {"without_the_guest": {"stacking": "cubic", "neighbours_ang": "3 Ru at 2.661, 6 Ru at 2.677, 3 Ru at 2.682", "bader_charge_e": 0.01}, "neighbours_ang": "3 Ru at 2.660, 6 Ru at 2.675, 3 Ru at 2.680", "move_off_the_site_ang": 0.0, "bader_charge_e": -0.11, "segregation_on_the_coarser_mesh_eV": 0.0}}, {"height_ang": -8.72, "role": "the reference", "stands_at_eV": 0.0, "r2SCAN": {"without_the_guest": {"stacking": "cubic", "neighbours_ang": "6 Ru at 2.677, 6 Ru at 2.682", "bader_charge_e": 0.0}, "neighbours_ang": "6 Ru at 2.675, 6 Ru at 2.680", "move_off_the_site_ang": 0.0, "bader_charge_e": -0.12}}], "change_in_the_fault's_energy_for_each_percent_of_those_sites_mJ_per_m2": {"about": "It's an estimate for dilute guests spread at random, with no segregation. One part sums the energies on the 5 atomic planes of Ru nearest the fault, and is uncertain by about 0.6, from the reference alone. The other is from the fault's own stress, as each per cent changes the lattice by +0.013%, taken as alike along all axes.", "r2SCAN": -0.1, "its_parts": {"from_the_sites": 0.4, "from_the_lattice": -0.5}}, "relaxation_volume_at_the_reference_from_the_cell's_pressure_r2SCAN_ang3": 0.5, "clean_fault_r2SCAN": {"energy_mJ_per_m2": -252, "expansion_along_the_normal_ang": -0.04, "volume_for_each_site_ang3": 13.53}, "perfect_crystal_r2SCAN": {"space_group": "Fm-3m (225)", "unstrained_cell_to_which_the_indices_refer": {"a_ang": 3.786, "b_ang": 3.786, "c_ang": 3.786, "alpha": 90.0, "beta": 90.0, "gamma": 90.0}, "bulk_modulus_at_fixed_shape_and_sites_GPa": 332}, "structures_r2SCAN": {"about": "The atoms are those nearest the guest, in Å from it, with z along the fault's normal.", "cell_ang": [[8.031, -4.636, 0.0], [0.0, 9.273, 0.0], [0.0, 0.0, 34.883]], "at_a_height_of_0.0_ang": ["Os 0.000 0.000 0.000", "Ru -1.338 0.772 -2.135", "Ru -1.338 0.772 2.135", "Ru 0.000 -1.545 -2.135", "Ru 0.000 -1.545 2.135", "Ru 1.338 0.772 -2.135", "Ru 1.338 0.772 2.135", "Ru 1.337 2.321 0.000", "Ru 2.679 -0.003 0.000", "Ru -1.342 -2.319 0.000", "Ru 1.342 -2.319 0.000", "Ru -2.679 -0.003 0.000", "Ru -1.337 2.321 0.000", "Ru -2.679 -1.547 -2.142", "Ru -2.679 -1.547 2.142", "Ru 2.679 -1.547 -2.142", "Ru 2.679 -1.547 2.142", "Ru 0.000 3.093 -2.142", "Ru 0.000 3.093 2.142", "Ru -2.677 3.092 -2.138", "Ru -2.677 3.092 2.138", "Ru 1.339 -3.865 -2.138", "Ru 1.339 -3.865 2.138", "Ru -1.339 -0.773 -4.364", "Ru -1.339 -0.773 4.364", "Ru 0.000 1.546 -4.364", "Ru 0.000 1.546 4.364", "Ru 1.339 -0.773 -4.364", "Ru 1.339 -0.773 4.364", "Ru -4.015 -2.318 0.000"], "at_the_reference": ["Os 0.000 0.000 0.000", "Ru 1.337 2.317 0.000", "Ru 2.675 0.000 0.000", "Ru -1.337 -2.317 0.000", "Ru 1.337 -2.317 0.000", "Ru -2.675 0.000 0.000", "Ru -1.337 2.317 0.000", "Ru 1.337 0.772 -2.191", "Ru -1.337 -0.772 2.191", "Ru 1.337 -0.772 2.191", "Ru 0.000 -1.544 -2.191", "Ru 0.000 1.544 2.191", "Ru -1.337 0.772 -2.191", "Ru 2.680 1.547 2.195", "Ru -2.680 -1.547 -2.195", "Ru 0.000 -3.095 2.195", "Ru 2.680 -1.547 -2.195", "Ru -2.680 1.547 2.195", "Ru 0.000 3.095 -2.195", "Ru 1.339 0.773 4.359", "Ru -1.339 -0.773 -4.359", "Ru 0.000 -1.546 4.359", "Ru 1.339 -0.773 -4.359", "Ru -1.339 0.773 4.359", "Ru 0.000 1.546 -4.359", "Ru 4.015 2.318 0.000", "Ru 0.000 4.636 0.000", "Ru 4.015 -2.318 0.000", "Ru 2.678 -3.092 2.191", "Ru 1.339 -3.865 -2.191"]}, "run_times": ["r²SCAN relaxation of the perfect crystal, in the DFT code (1 atoms): 14 s on 8 vCPUs (AMD EPYC).", "r²SCAN relaxation of a fault, with single points of it and of the perfect crystal, in the DFT code (16 atoms): 452 s on 16 vCPUs (AMD EPYC).", "a search of a guest's sites and forms on the learned potential PET-MAD (192 atoms): 100 s on 16 vCPUs (Intel Xeon).", "r²SCAN runs of the wide cell without a guest, in the DFT code, 2 runs (192 atoms): 202 to 582 s each on 16 vCPUs (AMD EPYC, Intel Xeon).", "r²SCAN relaxation and single point of a guest at one site, in the DFT code, 5 runs (192 atoms): 1,879 to 3,752 s each on 32 vCPUs (AMD EPYC, Intel Xeon).", "PBEsol search for the perfect crystal's volume, in the DFT code (1 atoms): 8 s on 8 vCPUs (AMD EPYC).", "PBEsol single points on r²SCAN's structures, in the DFT code, 3 runs (192 atoms): 783 to 2,311 s each on 16 vCPUs (Intel Xeon 6975P-C).", "RPBE search for the perfect crystal's volume, in the DFT code (1 atoms): 7 s on 8 vCPUs (AMD EPYC).", "RPBE single points on r²SCAN's structures, in the DFT code, 3 runs (192 atoms): 965 to 2,120 s each on 16 vCPUs (AMD EPYC 9755, Intel Xeon 6975P-C)."]}